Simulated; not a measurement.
{"fragment": "Si2H6", "formula": "Si2H6", "covered_by": "CH2CHCH2*, 4 in the cell, or 3.4 a nm²", "face": "CoSi(100)", "about": "Part of a network of reactions for the thermal atomic layer deposition of CoSi on itself. The slab was cut from the crystal at rev-vdW-DF2's lattice (a = 4.419 Å), and is 7.5 Å thick, with its lowest 50% of atoms held and Co and Si outermost. In rev-vdW-DF2 it had the lowest surface energy, by only 1 to 3%, of 29 endings of 6 low-index faces that aren't polar, each in its smallest cell, at chemical potentials midway between those of the film's equilibria with its two neighbouring solids. In rev-vdW-DF2's tests of this slab with Cl, CO and an adatom, a finer k-mesh than the energies' moved an energy of adsorption by up to 0.008 eV (0.5%), a wider cell (where the site was the same) by 0.005 eV (0.3%), and more held layers by 0.01 eV (0.7%), where the percentages are of those energies' mean size. The clean slab has no moment in rev-vdW-DF2, but r²SCAN+rVV10 has a magnetic state that is 20 meV an atom lower, which isn't used.", "method": "Plane-wave PAW DFT in our DFT code. rev-vdW-DF2 made the structures and vibrations, from starts that learned potentials proposed, and r²SCAN+rVV10, optB88-vdW and RPBE are single points on those structures. optB88-vdW is close kin to rev-vdW-DF2, so their agreement shows little. RPBE has no dispersion, so it binds large fragments too weakly, to the slab and to each other. A star marks what is adsorbed. Energies are electronic, with no zero-point energy unless they say so. PET-MAD ran with D3 dispersion. The slab is Co48Si48, with its lowest 48 atoms held, in a cell of 1.17 nm² by 27.5 Å, with a dipole correction. Its k-mesh is 2×2 shifted for structures and 3×3 for energies, which are extrapolated from a Gaussian smearing of 0.2 eV. Each energy had a search for lower electronic states. rev-vdW-DF2's also tested for a magnet, and the other methods have spin only where it found one. In a bond or a structure the slab's atoms are marked (s) and the layer's (l), and z is from the slab's highest atom under the layer alone. Atoms count as bonded within 1.22 times the sum of their covalent radii plus 0.1 Å, and hollows of different stacking aren't told apart. Wavenumbers are with the slab held still, so by the reduced mass the stretch of a bond to one of its atoms is too low, by up to about half where that atom is much the lighter. The layer is held still too, so the stretch of a heavy atom's bond to one of its light atoms can be several times too low. The layer's copies are spectators, and whatever the equation names is added to them. Every structure has that same count, which stay whole on the slab but are arranged anew, and its energy is taken against the layer alone, as its own search arranged it, which needn't be the lowest way. What is added can squeeze the spectators into the rest of a small cell, which can cost more than on a wide face at this coverage. Only a metal atom that is added, bare or in a complex, may bond to spectators, and not if one of its ligands is their like. Any other bond to one counts as another species, and so as another step. Whether such a layer would form, or last at a process's temperature, isn't tested here.", "the_layer_alone_in_rev-vdW-DF2": {"copies_by_their_bonds": {"C to 1 Co (×2); C to 1 Si": 4}}, "known_errors": ["Against 9 binding energies of H, O and small molecules on Ru, Rh and Ir, derived from measurements, the mean absolute error was 0.33 eV (29% of the mean size) in rev-vdW-DF2, 0.49 (43%) in r²SCAN+rVV10, 0.33 (29%) in optB88-vdW and 0.29 (25%) in RPBE. In rev-vdW-DF2, all of them were too strong. RPBE's error is mostly that of NH₃ and two alkanes, which it binds too weakly or not at all. In rev-vdW-DF2, 7 differences between them of over 0.2 eV (0.61 on average) were 25% off, and 100% had the right sign. So rev-vdW-DF2 missed our pass mark (0.2 eV and 25%, with differences under 50% off and 85% right in sign). Trends between faces are barely tested. No measured case had a halogen, a precursor or a large ligand, or was on Mo or a compound.", "That check is of clean faces. Among spectators only two values were checked, water's binding among O on Ru and CO's barrier to burning among O on Rh (with 0.44 of a layer, against the measured 0.5), and the mean absolute error was 0.18 eV (20% of the mean size) in rev-vdW-DF2, 0.33 (37%) in r²SCAN+rVV10, 0.18 (21%) in optB88-vdW and 0.27 (30%) in RPBE. These are too few for a pass.", "A lower arrangement may exist. A fragment that is no step's reactant has seldom had such a start.", "Of 161 random states and tops on covered faces, a search twice as long from another seed found one lower by over 0.1 eV for 29 (18%), by 1.12 eV at most, and only a higher one for 25. It found one for 1 of the 2 that had none.", "In 14 random cases with no spin in the narrower cells, VASP's r²SCAN+rVV10 gave the saddles' heights over their two ends within 0.008 eV of this program's on average (1.0% of their mean size), and 0.04 eV at worst."], "search": "The learned potential PET-MAD relaxed 56 starts, and then 48 changes to the lowest. The starts brought the free molecule down onto the layer or into a hole in it, or took its poses from the clean face, so a lower form may lie behind a barrier. Some were set aside, as it broke up (12 starts). Another learned potential relaxed the lowest again. DFT relaxed 7 of the proposed structures. The given state is from one that was taken from the path of a step.", "reaction": "Si2H6(g) → Si2H6*", "its_energy_eV": {"covered": {"rev-vdW-DF2": -1.68, "r²SCAN+rVV10": -2.11, "optB88-vdW": -1.49, "RPBE": 0.07, "range": "2.18 eV, 163% of their mean size (0.62 eV without RPBE)", "signs": "differ, but only by RPBE's"}, "clean": {"rev-vdW-DF2": -2.26, "r²SCAN+rVV10": -2.67, "optB88-vdW": -2.06, "RPBE": -1.33}}, "rise_from_the_clean_face_eV": {"rev-vdW-DF2": 0.58, "r²SCAN+rVV10": 0.56, "optB88-vdW": 0.56, "RPBE": 1.4, "range": "0.84 eV, 108% of their mean size (0.02 eV without RPBE)", "signs": "agree"}, "entrance": "PET-MAD pressed the molecule through the layer onto the slab and lifted it off in several ways, and DFT relaxed only the highest point of the lowest one or two, with the height of its centre held and springs that keep its bonds from stretching far, which can raise it. A point whose layer then moved by over 0.8 Å is passed over, so the easiest way in may be lower. It lay 4.1 Å from the slab, and at -0.27 eV against the free molecule in rev-vdW-DF2. So no clear barrier over the gas was seen, but the potential may hide one further in.", "in_rev-vdW-DF2": {"bonded": "Si to 1 Co and 1 Si (×2); H to 1 Co (×2)", "bonded_on_the_clean_face": "Si to 1 Co and 1 Si (×2); H to 1 Co (×2)", "bonds_to_the_slab_Å": {"Si1–Co(s)": [2.31], "Si1–Si(s)": [2.6], "H3–Co(s)": [1.51], "Si5–Co(s)": [2.31], "Si5–Si(s)": [2.67], "H8–Co(s)": [1.52]}, "own_bonds_Å": {"Si1–H2": 1.5, "Si1–H3": 1.76, "Si1–H4": 1.5, "Si1–Si5": 2.46, "Si5–H6": 1.51, "Si5–H7": 1.49, "Si5–H8": 1.76}, "bader_charge_e": -0.1, "bader_charges_e": {"Si1": 1.57, "H2": -0.64, "H3": -0.36, "H4": -0.62, "Si5": 1.59, "H6": -0.63, "H7": -0.65, "H8": -0.36}, "work_function_eV": {"the_layer_alone": 4.07, "with_it": 4.36}, "wavenumbers_cm-1": "133 150 187 226 253 345 392 416 447 460 641 654 684 715 913 928 952 986 1859 1903 2062 2086 2118 2145", "to_the_nearest_spectators_Å": ["H4–H(l) 1.85", "H3–H(l) 2.12", "Si5–H(l) 2.86"], "structure_Å": "Si1 0.00 0.00 1.93; H2 -1.10 -0.36 2.88; H3 -0.70 1.43 1.16; H4 0.88 0.92 2.72; Si5 1.69 -1.78 1.97; H6 2.63 -1.06 2.90; H7 1.19 -2.92 2.80; H8 3.11 -2.46 1.18; Si(s) 0.29 -1.37 -0.26; Co(s) -0.60 0.74 -0.17; Co(s) 2.41 -2.29 -0.16; H(l) 1.55 2.48 1.99; H(l) -2.33 1.92 2.43; H(l) 4.00 -0.10 1.87"}, "doubts": ["Some of these results are doubtful; see the notes after them."], "notes_on_the_results": {"doubts": ["In rev-vdW-DF2 1 of 7 starts of Si2H6* didn't stay as they were. The lowest of those became SiH3SiH2* + H*, 0.07 eV above the given state, which may be short-lived.", "On PET-MAD 12 of 56 starts of Si2H6* broke up, so it may split where it reaches the slab, as most of those starts put it in a ready hole in the layer. Its state is only the lowest that stayed whole.", "In rev-vdW-DF2 1 of 3 starts of Si2H6* on the clean face didn't stay as they were. The lowest of those became SiH3SiH2* + H*, 0.05 eV above the given state, which may be short-lived.", "On PET-MAD 16 of 40 starts of Si2H6* on the clean face broke up, so it may split as it lands. Its state is only the lowest that stayed whole."]}, "run_times": ["a search for a fragment's layers with the learned potential PET-MAD (176 atoms): 5,891 s on 16 vCPUs (AMD EPYC).", "anneals by molecular dynamics, and relaxations with a learned potential, and not DFT (128 atoms): 136 s on one shared H100.", "relaxations with a learned potential, and not DFT, 2 runs (128 to 136 atoms): 1 to 2 s each on one shared H100.", "rev-vdW-DF2 relaxation of a slab in our DFT code, 12 runs (128 to 136 atoms): 43 to 343 s each on 16 vCPUs (AMD EPYC, Intel Xeon).", "rev-vdW-DF2 single point on a slab in our DFT code, with a search for lower electronic states, 4 runs (128 to 136 atoms): 39 to 891 s each on 16 vCPUs (AMD EPYC, Intel Xeon).", "a search for a fragment's poses with the learned potential PET-MAD (104 atoms): 581 s on 16 vCPUs (AMD EPYC).", "a search for a fragment's poses among spectators with the learned potential PET-MAD (136 atoms): 1,014 s on 16 vCPUs (AMD EPYC).", "r²SCAN+rVV10 single point on a slab in our DFT code, with a search for lower electronic states, 3 runs (128 to 136 atoms): 196 to 275 s each on 16 vCPUs (AMD EPYC, Intel Xeon).", "optB88-vdW single point on a slab in our DFT code, with a search for lower electronic states, 3 runs (128 to 136 atoms): 57 to 114 s each on 16 vCPUs (AMD EPYC).", "RPBE single point on a slab in our DFT code, with a search for lower electronic states, 3 runs (128 to 136 atoms): 76 to 179 s each on 16 vCPUs (AMD EPYC, Intel Xeon).", "rev-vdW-DF2 force constants of an adsorbate by finite differences in our DFT code, 2 runs (136 atoms): 387 to 461 s each on 16 vCPUs (AMD EPYC, Intel Xeon).", "rev-vdW-DF2 relaxation with a molecule's height held in our DFT code, with the learned potential PET-MAD choosing the steps, 2 runs (136 atoms): 110 to 153 s each on 16 vCPUs (AMD EPYC, Intel Xeon)."]}